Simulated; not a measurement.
{"formula": "LaAu2Al3", "space_group": "C2/m", "property": "electric field gradients and quadrupole couplings", "method": {"name": "r²SCAN", "program": "dft", "known_error": "These runs use's own PAW data, which differ from the ground state's."}, "notes": ["The gradients are for atoms at rest. Vzz is the tensor's principal value of largest size. A coupling is the size of eQVzz/h, for the isotope's tabulated quadrupole moment Q (Stone, IAEA, INDC(NDS)-0833, 2021). A site's number counts its element's sites in the structure's order.", "Spin–orbit coupling is left out, which can move the gradients at and beside Au. In our tests it moved some heavy elements' by next to nothing, and Bi's in Bi₂Se₃ by over half."], "caution": "Some of these results are doubtful; see the notes after them.", "values": {"sites": {"La1": {"Vzz_1e21_V_per_m2": 1.2, "asymmetry": 0.74, "isotope": "139La", "quadrupole_coupling_size_MHz": 5.97, "highest_NQR_line_MHz": 1.21}, "La2": {"Vzz_1e21_V_per_m2": -5.71, "asymmetry": 0.87, "isotope": "139La", "quadrupole_coupling_size_MHz": 28.4, "highest_NQR_line_MHz": 5.6}, "Au1": {"Vzz_1e21_V_per_m2": 11.4, "asymmetry": 0.54, "Vzz_axis": "at 27° to its shortest bond (to Al)", "isotope": "197Au", "quadrupole_coupling_size_MHz": 151, "highest_NQR_line_MHz": 78.9}, "Au2": {"Vzz_1e21_V_per_m2": 9.7, "asymmetry": 0.69, "Vzz_axis": "at 20° to its shortest bond (to Al)", "isotope": "197Au", "quadrupole_coupling_size_MHz": 128, "highest_NQR_line_MHz": 69.0}, "Au3": {"Vzz_1e21_V_per_m2": -9.38, "asymmetry": 0.44, "Vzz_axis": "at 18° to its shortest bond (to Al)", "isotope": "197Au", "quadrupole_coupling_size_MHz": 124, "highest_NQR_line_MHz": 63.9}, "Al1": {"Vzz_1e21_V_per_m2": 0.76, "asymmetry": 0.57, "isotope": "27Al", "quadrupole_coupling_size_MHz": 2.7, "highest_NQR_line_MHz": 0.766}, "Al2": {"Vzz_1e21_V_per_m2": 2.0, "asymmetry": 0.27, "isotope": "27Al", "quadrupole_coupling_size_MHz": 7.1, "highest_NQR_line_MHz": 2.1}, "Al3": {"Vzz_1e21_V_per_m2": -0.9, "asymmetry": 0.13, "isotope": "27Al", "quadrupole_coupling_size_MHz": 3.19, "highest_NQR_line_MHz": 0.954}, "Al4": {"Vzz_1e21_V_per_m2": 0.74, "asymmetry": 0.93, "isotope": "27Al", "quadrupole_coupling_size_MHz": 2.63, "highest_NQR_line_MHz": 0.703}, "Al5": {"Vzz_1e21_V_per_m2": 1.3, "asymmetry": 0.36, "isotope": "27Al", "quadrupole_coupling_size_MHz": 4.62, "highest_NQR_line_MHz": 1.35}}}, "structure": {"cell": {"a": 16.951, "b": 4.287, "c": 10.279, "beta": 105.18}, "sites": [["La", "2a", 0, 0, 0], ["La", "4i", 0.1564, 0, 0.7055], ["Au", "4i", 0.1997, 0, 0.1167], ["Au", "4i", 0.3521, 0, 0.5423], ["Au", "4i", 0.4785, 0, 0.2237], ["Al", "2d", 0, 0.5, 0.5], ["Al", "4i", 0.0449, 0, 0.3615], ["Al", "4i", 0.212, 0, 0.3767], ["Al", "4i", 0.3354, 0, 0.0399], ["Al", "4i", 0.3694, 0, 0.7999]], "relaxed_in": "r²SCAN", "starting_structure": "a calculated one from the Alexandria database"}, "ground_state": {"method": "r²SCAN", "program": "dft", "energy_above_hull_meV_per_atom": 33, "magnetic_order": "none"}, "notes_on_the_results": {"notes": ["By Löwdin's projections in the DFT code, Au1's d orbitals hold 9.53 electrons, and dxy + dx²−y² − (dxz + dyz)/2 − dz² is +0.01, with z along the axis of Vzz; Au2's d orbitals hold 9.52 electrons, and dxy + dx²−y² − (dxz + dyz)/2 − dz² is −0.01, with z along the axis of Vzz; Au3's d orbitals hold 9.54 electrons, and dxy + dx²−y² − (dxz + dyz)/2 − dz² is +0.01, with z along the axis of Vzz. These counts move charge from anions to cations, so they compare only between sites with like neighbours, and to about 0.03 electron. A positive imbalance makes Vzz more positive, but uneven p orbitals, which aren't counted, often outweigh it.", "The gradient at Au1, Au2 and Au3 is less sure than the known error says. Those of linear gold(I) were 11 to 38% too small, and those of square-planar gold(III) up to 1.9 mm/s off, most of all where the measured one is near zero.", "At La1, La2, Al1, Al2, Al3, Al4 and Al5, a coarser mesh of k-points may change the gradient by up to a quarter, or by 0.04 × 10²¹ V/m² where it is small.", "Where the asymmetry is near 1, Vzz's sign and axis say little."]}, "run_times": {"this_property": ["r²SCAN single point with electric field gradients (18 atoms, 540 k-points): 74 s on 16 vCPUs (Intel Xeon).", "r²SCAN single point with electric field gradients on a coarser k-mesh as a check (18 atoms, 288 k-points): 2.4 min on 4 vCPUs (Intel Xeon).", "r²SCAN single point (18 atoms, 288 k-points): 23 s on 16 vCPUs (AMD EPYC).", "Together these used 35 vCPU-minutes."]}}